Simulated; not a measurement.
{"formula": "U2SeS", "space_group": "R-3m", "property": "electric field gradients and quadrupole couplings", "method": {"name": "r²SCAN", "program": "dft", "known_error": "In our tests on 74 crystals, none a known magnet or with a U, 83 quadrupole couplings lay typically 10% from the measured ones, but small ones can be far off, and in four salts with nearly degenerate d orbitals Fe's Mössbauer splittings were mostly 1.6 to 3 times too large."}, "notes": ["The gradients are for atoms at rest. Vzz is the tensor's principal value of largest size. A coupling is the size of eQVzz/h, for the isotope's tabulated quadrupole moment Q (Stone, IAEA, INDC(NDS)-0833, 2021).", "Spin–orbit coupling is left out, which can move the gradients at and beside U. In our tests it moved some heavy elements' by next to nothing, and Bi's in Bi₂Se₃ by over half.", "The gradients are those of the magnetic state, whose order, uneven filling of the orbitals or slight distortion can give a site a gradient or an asymmetry that the structure's symmetry forbids. Where it makes a site's atoms differ, the largest is given. An NQR line leaves out the hyperfine field of that order, which would split it.", "The remaining notes are on the crystal's structure and ground state.", "A partly filled 5f shell has several states in r²SCAN, and a calculation can end in one that is up to 0.1 eV per atom above the lowest, with another gap and another ranking of the magnetic orders. In our tests, r²SCAN's volumes for metals with moments on uranium ran from 4% too small to 7% too large.", "DFT can miss strong correlation in the 5f bands of uranium, so the real states at the Fermi level may be quite different.", "r²SCAN can give a metal moments that are too large, or that the real one lacks, and can choose the wrong order."], "caution": "Some of these results are doubtful; see the notes after them.", "values": {"sites": {"U": {"Vzz_1e21_V_per_m2": null}, "Se": {"Vzz_1e21_V_per_m2": 1.55, "asymmetry": 0.29}, "S": {"Vzz_1e21_V_per_m2": -0.12, "asymmetry": 0.05, "Vzz_axis": "at 40° to its shortest bond (to U)", "isotope": "33S", "quadrupole_coupling_size_MHz": 0.204, "highest_NQR_line_MHz": 0.102}}}, "structure": {"cell": {"a": 3.962, "c": 20.914}, "sites": [["U", "6c", 0, 0, 0.2439], ["Se", "3a", 0, 0, 0], ["S", "3b", 0, 0, 0.5]], "relaxed_in": "r²SCAN", "starting_structure": "a calculated one from the Alexandria database"}, "ground_state": {"method": "r²SCAN", "program": "dft", "energy_above_hull_meV_per_atom": 4, "magnetic_order": "antiferromagnetic"}, "notes_on_the_results": {"notes": ["In 10²¹ V/m², Vzz comes out as −5.19 (asymmetry 0.43) at U. That isn't given as a value, since the f shell may be partly filled, and this calculation can't be relied on for which of its orbitals are filled.", "By Löwdin's projections, S's p orbital along the axis of Vzz holds 1.45 electrons, and the two across it 1.46 each on average. These counts move charge from anions to cations, so they compare only between sites with like neighbours, and to about 0.03 electron. In our tests an imbalance of under 0.2 electron followed the gradient poorly.", "At Se, a coarser mesh of k-points may change the gradient by up to a quarter, or by 0.04 × 10²¹ V/m² where it is small.", "The remaining notes are on the crystal's structure and ground state.", "Learned potentials relaxed some other structures of this formula and put them higher, and DFT didn't calculate them, so one may still be lower.", "The ground state's moments on uranium are the spins alone, without the orbital moments that spin–orbit coupling brings. The real moments on uranium, and their order, may be quite different, and in many such metals they vanish.", "A distortion to a lower symmetry strains the crystal by up to 0.5%, which is averaged out in the structure that is given."]}, "run_times": {"this_property": ["r²SCAN single point with electric field gradients, 2 runs (8 atoms, spin-polarised): 8.4 min (1,008 k-points) and 12 min (2,112 k-points) on 16 vCPUs (Intel Xeon).", "r²SCAN single point (8 atoms, 490 k-points, spin-polarised): 4.7 min on 16 vCPUs (Intel Xeon).", "Together these used 6.7 vCPU-hours."]}}